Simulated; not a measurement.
{"material": "amorphous SiO₂/largely crystalline HfO₂ with an oxide layer of 75% Y and 25% Gd", "family": "dipole layers between amorphous silica and largely crystalline hafnia", "design": {"dopant": "Y", "codopant": "Gd", "share": 25}, "added_cations_1e14_per_cm2": {"Gd": 1.81, "Y": 5.44}, "method": "Learned potentials made this structure. NEP89 quenched the two films, and PET-MAD relaxed them, and then, with every mass set to 25 u, melted the middle of the stack at 5000 K, held it at 3200 K for 4.5 ps, cooled it to 1400 K in 9 ps and then to 100 K, and relaxed it. r²SCAN in VASP at 420 eV (PAW, Γ point, dipole correction) then relaxed it for up to 12 steps, towards 0.12 eV/Å. Atoms tagged 0 stayed where the potentials put them, and those tagged 2 moved as one body. A threshold shift is the vacuum step of a blank, which is the same stack with a layer of HfO₂, less this stack's. The learned potential is poor for open 4f shells, so it melted Y in place of Gd, and only the DFT relaxation tells the two apart. There Gd is trivalent, with its 4f electrons held in the core, so their levels are left out of the gap. Our DFT code has no PAW file of Eu, Gd or Yb with 4f in the core, so VASP calculated these cells. The undoped ones are our DFT code's.", "check_against_measurements": "This method missed its check: for six elements, differences between mean shifts were 0.32 V off, where 0.25 was allowed and predicting no change gives 0.44. That supports a large change's direction, and not its size. The other quantities are unchecked. Measured with Gd alone, in other stacks: about −0.35 V from a cap of unknown dose, though +0.11 V without the gate's silicon overlayer (Caraveo-Frescas et al., Applied Physics Letters, 2012). Measured with Y alone, in other stacks: −0.14 V for 0.1 nm of its oxide, and −0.22 V for 0.7 nm (Zheng et al., IEEE Transactions on Electron Devices, 2022).", "limits": "There is no silicon channel, gate metal or fixed charge, and the layer was put at the interface by hand. The potentials have no explicit long-range electrostatics. PET-MAD's energies favour large dipoles more than r²SCAN's do, so it probably exaggerates differences between layers. The slab's free faces can set its gap. The melt's height is fixed by an assumed volume for each oxide, which the added thickness mostly repeats.", "note": "This is one small glass. Its step scatters from glass to glass by 0.6 to 1.2 V, depending on the layer, so only the mean of many is a prediction. A state's shares are of its weight inside VASP's PAW spheres, and another division would give other shares.", "zero_of_the_shifts": "The blank only adds HfO₂ to HfO₂, which should shift nothing, yet its vacuum step lies 0.26 ± 0.05 V from that of the stack with no layer, for an unknown cause. So the zero of these shifts is unsure by about that much, and those from the blank were mostly more negative than the measured ones.", "threshold_shift_of_all_cells_V": {"mean": -0.417, "standard_error": 0.066, "cells": 128, "mean_from_the_stack_with_no_layer": -0.152}, "r2SCAN": {"vacuum_step_hafnia_less_silica_eV": -2.496, "slab_gap_eV": 3.334, "highest_filled_state_shares": {"O": 0.95, "Si": 0.0, "Hf": 0.0, "Y": 0.01, "Gd": 0.03}, "lowest_empty_state_shares": {"O": 0.16, "Si": 0.0, "Hf": 0.83, "Y": 0.0, "Gd": 0.0}, "threshold_shift_V": 0.59, "largest_force_left_eV_per_angstrom": 0.872, "dopants": {"Gd": {"effective_coordination_number": 5.23, "oxygen_bond_angstrom": 2.272, "share_of_its_oxygens_on_Si": 0.58, "share_of_its_oxygens_on_Hf": 0.33}, "Y": {"effective_coordination_number": 5.08, "oxygen_bond_angstrom": 2.273, "share_of_its_oxygens_on_Si": 0.44, "share_of_its_oxygens_on_Hf": 0.59}}, "Si_O_Si_bridges": 40, "oxygens_on_one_Si": 16, "O_O_bonds": 0}, "structure_from_the_learned_potentials": {"cell_angstrom": [10.5, 10.5, 30.0], "elements": "O O O O O Si O Si O O O O Si O Si O Si O Si O O O O Si O Si Si Si O Si O O O Si O Si Si O Si Si O O Si O O Si O Si O O O O O O O Si Si O O O O Si O O O O O O Si O O Si O Hf O O O O Hf Hf O O Hf O O Hf O O Hf O Hf O O O O O Hf O Hf O O O O O O O Hf O O O Hf Hf Hf O O Hf O Hf Hf O O O Hf Hf Hf O O O O O O Hf Hf Hf O O Hf O O O O O O Hf Y O Y O O O O O Gd Y Y Y O Gd O O O Y O O", "tags": "00010111010101100110000000010110111000000010110111001100010111111011110112222121121122112121222212112222122121122112121222111122211211121111121211111111111111111111", "positions_angstrom": [[1.98, 3.914, 8.258], [7.871, 2.614, 8.376], [5.545, 5.747, 6.88], [4.961, 7.941, 10.622], [4.013, 0.08, 6.3], [2.247, 2.11, 11.634], [4.237, 5.193, 11.046], [0.834, 4.6, 11.931], [9.98, 6.447, 5.498], [9.947, 6.677, 15.115], [4.756, 4.007, 8.647], [4.062, 9.015, 13.03], [0.583, 4.335, 8.987], [7.02, 9.414, 10.401], [3.74, 8.484, 11.54], [0.914, 9.46, 9.237], [7.845, 2.907, 6.761], [0.946, 3.02, 11.989], [2.063, 10.435, 9.792], [8.814, 4.104, 6.24], [8.344, 1.584, 5.925], [6.611, 7.559, 8.557], [1.002, 4.284, 5.844], [5.262, 9.753, 6.916], [1.362, 9.98, 6.724], [8.335, 0.04, 6.448], [10.143, 5.045, 6.338], [8.628, 1.323, 12.391], [5.351, 8.254, 6.292], [3.405, 7.006, 17.203], [7.781, 10.464, 12.673], [2.798, 0.661, 8.551], [10.278, 5.18, 12.976], [7.683, 9.051, 11.867], [4.251, 6.153, 13.698], [9.176, 7.733, 6.136], [5.084, 4.227, 7.078], [10.095, 8.07, 7.433], [2.203, 3.553, 6.67], [0.196, 9.522, 7.789], [6.27, 3.27, 6.51], [4.989, 9.603, 8.503], [7.153, 3.768, 11.783], [9.394, 0.018, 7.703], [8.845, 1.405, 10.748], [4.526, 3.803, 10.254], [2.123, 1.965, 6.365], [3.518, 5.88, 12.307], [6.771, 8.096, 12.845], [5.86, 3.216, 10.944], [6.756, 10.362, 6.787], [8.835, 9.25, 5.519], [2.768, 7.209, 11.734], [9.022, 8.182, 11.777], [10.26, 2.956, 9.16], [2.582, 0.539, 6.952], [6.294, 7.138, 7.01], [1.446, 0.984, 10.808], [7.734, 7.048, 6.329], [7.022, 5.107, 12.605], [8.32, 3.938, 10.622], [8.688, 6.589, 16.116], [7.36, 6.64, 15.204], [2.215, 4.991, 12.787], [3.045, 1.645, 12.931], [10.331, 5.324, 7.941], [3.264, 2.847, 10.588], [0.813, 5.108, 10.4], [8.783, 2.662, 9.725], [3.767, 10.459, 18.662], [3.7, 4.014, 6.262], [5.897, 8.662, 9.522], [7.068, 2.479, 18.714], [1.824, 7.378, 22.974], [5.322, 0.696, 24.502], [0.074, 1.009, 22.676], [5.321, 3.503, 24.44], [8.704, 7.699, 17.308], [8.825, 2.128, 22.969], [1.817, 4.014, 17.81], [0.046, 6.288, 19.478], [1.822, 0.696, 24.497], [5.291, 6.376, 19.286], [7.617, 2.554, 12.769], [5.325, 8.756, 24.448], [5.325, 7.38, 22.978], [1.852, 0.428, 15.596], [1.61, 9.988, 20.14], [3.575, 10.044, 24.073], [4.811, 6.168, 17.257], [0.076, 10.046, 24.072], [8.754, 2.244, 20.891], [3.573, 1.01, 22.682], [8.824, 5.943, 24.499], [5.319, 5.942, 24.502], [7.078, 8.788, 22.497], [3.553, 3.432, 20.367], [0.074, 6.262, 22.68], [6.996, 0.576, 15.908], [5.589, 10.105, 20.286], [1.822, 5.942, 24.495], [3.573, 6.263, 22.679], [1.82, 3.503, 24.434], [7.073, 6.264, 22.687], [2.001, 7.599, 20.927], [3.567, 3.532, 22.485], [0.071, 4.792, 24.064], [7.074, 10.344, 17.863], [0.073, 8.783, 22.494], [9.015, 9.918, 19.831], [0.306, 4.524, 20.524], [3.57, 4.792, 24.066], [5.322, 2.128, 22.973], [6.941, 7.576, 19.097], [8.868, 10.227, 15.824], [7.075, 10.046, 24.078], [5.284, 2.224, 20.632], [1.822, 2.128, 22.966], [5.509, 1.046, 18.728], [1.827, 8.754, 24.443], [8.822, 3.504, 24.438], [0.069, 3.534, 22.481], [8.551, 6.246, 18.977], [7.232, 9.025, 20.436], [0.291, 8.298, 20.219], [0.039, 0.719, 17.782], [7.072, 3.537, 22.487], [7.074, 1.013, 22.688], [8.825, 8.755, 24.451], [8.105, 2.307, 15.811], [0.221, 3.391, 18.9], [7.072, 4.793, 24.071], [7.129, 3.56, 20.359], [3.54, 9.08, 20.322], [0.38, 8.64, 18.225], [8.828, 0.697, 24.499], [9.168, 9.682, 17.693], [2.222, 4.865, 19.776], [5.075, 4.791, 20.462], [8.758, 4.825, 20.474], [1.754, 2.457, 20.893], [3.582, 8.786, 22.492], [8.826, 7.581, 20.84], [8.825, 7.382, 22.979], [6.959, 3.699, 16.887], [2.222, 5.873, 16.941], [3.586, 0.194, 14.314], [3.529, 7.639, 18.765], [6.867, 5.045, 18.809], [5.597, 9.996, 15.049], [3.226, 8.246, 16.202], [9.872, 1.337, 13.394], [2.016, 9.932, 17.461], [0.032, 1.261, 19.953], [1.189, 5.449, 14.822], [10.352, 1.556, 15.413], [3.115, 9.644, 10.672], [8.497, 6.559, 13.084], [3.362, 2.921, 18.393], [5.562, 1.79, 16.762], [1.03, 3.615, 15.979], [5.466, 7.78, 14.462], [8.732, 5.247, 17.078], [5.16, 7.653, 20.879]]}, "structure_after_r2SCAN": {"cell_angstrom": [10.5, 10.5, 30.0], "elements": "O O O O O Si O Si O O O O Si O Si O Si O Si O O O O Si O Si Si Si O Si O O O Si O Si Si O Si Si O O Si O O Si O Si O O O O O O O Si Si O O O O Si O O O O O O Si O O Si O Hf O O O O Hf Hf O O Hf O O Hf O O Hf O Hf O O O O O Hf O Hf O O O O O O O Hf O O O Hf Hf Hf O O Hf O Hf Hf O O O Hf Hf Hf O O O O O O Hf Hf Hf O O Hf O O O O O O Hf Y O Y O O O O O Gd Y Y Y O Gd O O O Y O O", "tags": "00010111010101100110000000010110111000000010110111001100010111111011110112222121121122112121222212112222122121122112121222111122211211121111121211111111111111111111", "positions_angstrom": [[1.98, 3.914, 8.258], [7.871, 2.614, 8.376], [5.545, 5.747, 6.88], [4.975, 7.982, 10.638], [4.013, 0.08, 6.3], [2.256, 2.133, 11.594], [4.317, 5.235, 11.065], [0.935, 4.622, 11.948], [9.98, 6.447, 5.498], [9.886, 7.098, 14.87], [4.756, 4.007, 8.647], [4.134, 9.127, 13.037], [0.583, 4.335, 8.987], [7.031, 9.425, 10.369], [3.78, 8.569, 11.56], [0.914, 9.46, 9.237], [7.845, 2.907, 6.761], [1.006, 3.051, 12.087], [2.045, 10.457, 9.789], [8.814, 4.104, 6.24], [8.344, 1.584, 5.925], [6.611, 7.559, 8.557], [1.002, 4.284, 5.844], [5.262, 9.753, 6.916], [1.362, 9.98, 6.724], [8.335, 0.04, 6.448], [10.143, 5.045, 6.338], [8.67, 1.226, 12.318], [5.351, 8.254, 6.292], [3.312, 7.81, 16.997], [8.13, 10.224, 12.604], [2.798, 0.661, 8.551], [10.387, 5.265, 12.976], [7.775, 8.901, 11.742], [4.285, 6.35, 13.738], [9.176, 7.733, 6.136], [5.084, 4.227, 7.078], [10.095, 8.07, 7.433], [2.203, 3.553, 6.67], [0.196, 9.522, 7.789], [6.27, 3.27, 6.51], [4.989, 9.603, 8.503], [7.022, 3.55, 11.809], [9.394, 0.018, 7.703], [8.87, 1.349, 10.689], [4.487, 3.83, 10.232], [2.123, 1.965, 6.365], [3.619, 5.953, 12.322], [6.833, 8.06, 12.829], [5.757, 3.096, 10.898], [6.756, 10.362, 6.787], [8.835, 9.25, 5.519], [2.818, 7.28, 11.788], [8.967, 7.846, 11.479], [10.26, 2.956, 9.16], [2.582, 0.539, 6.952], [6.294, 7.138, 7.01], [1.416, 1.023, 10.785], [7.734, 7.048, 6.329], [6.873, 4.836, 12.723], [8.258, 3.823, 10.725], [8.736, 7.007, 15.986], [7.333, 6.497, 15.252], [2.311, 5.062, 12.78], [3.162, 1.622, 12.794], [10.331, 5.324, 7.941], [3.156, 2.97, 10.524], [0.826, 5.086, 10.41], [8.783, 2.636, 9.713], [3.73, 11.203, 18.509], [3.7, 4.014, 6.262], [5.902, 8.673, 9.504], [6.937, 3.295, 18.526], [1.76, 8.21, 22.767], [5.258, 1.527, 24.294], [0.01, 1.841, 22.468], [5.257, 4.334, 24.232], [8.555, 8.316, 16.957], [8.761, 2.96, 22.762], [1.757, 4.756, 17.647], [-0.005, 7.05, 19.4], [1.758, 1.528, 24.289], [5.278, 7.208, 19.022], [7.38, 2.224, 12.714], [5.262, 9.588, 24.24], [5.261, 8.211, 22.771], [1.783, 1.105, 15.487], [1.518, 10.737, 19.89], [3.511, 10.876, 23.866], [4.812, 7.139, 16.954], [0.012, 10.878, 23.864], [8.681, 3.049, 20.695], [3.51, 1.842, 22.474], [8.761, 6.775, 24.292], [5.256, 6.774, 24.294], [7.014, 9.619, 22.289], [3.492, 4.249, 20.177], [0.01, 7.094, 22.472], [6.903, 1.26, 15.699], [5.543, 10.922, 20.128], [1.759, 6.774, 24.287], [3.51, 7.094, 22.472], [1.756, 4.335, 24.227], [7.01, 7.095, 22.479], [1.947, 8.412, 20.748], [3.504, 4.364, 22.277], [0.008, 5.624, 23.856], [7.003, 11.101, 17.707], [0.01, 9.615, 22.286], [8.934, 10.666, 19.661], [0.218, 5.255, 20.323], [3.506, 5.624, 23.858], [5.259, 2.96, 22.765], [6.919, 8.399, 18.892], [8.745, 10.899, 15.671], [7.011, 10.877, 23.87], [5.217, 3.052, 20.486], [1.759, 2.959, 22.758], [5.462, 1.824, 18.522], [1.763, 9.586, 24.236], [8.759, 4.336, 24.23], [0.005, 4.365, 22.273], [8.523, 7.031, 18.822], [7.158, 9.829, 20.243], [0.21, 9.064, 20.065], [-0.134, 1.379, 17.6], [7.008, 4.368, 22.279], [7.01, 1.845, 22.48], [8.762, 9.587, 24.244], [8.094, 2.99, 15.645], [0.177, 4.11, 18.719], [7.008, 5.625, 23.863], [7.019, 4.384, 20.131], [3.489, 9.858, 20.128], [0.191, 9.297, 18.06], [8.765, 1.528, 24.291], [9.008, 10.333, 17.496], [2.134, 5.627, 19.597], [5.019, 5.614, 20.186], [8.671, 5.588, 20.262], [1.704, 3.242, 20.712], [3.519, 9.618, 22.284], [8.745, 8.362, 20.669], [8.761, 8.214, 22.772], [7.01, 4.486, 16.587], [2.227, 6.589, 16.762], [3.521, 0.308, 14.347], [3.42, 8.42, 18.555], [6.818, 5.898, 18.556], [5.648, 10.387, 14.994], [3.065, 9.026, 15.982], [9.87, 1.571, 13.326], [1.869, 10.668, 17.387], [-0.079, 2.015, 19.751], [1.284, 6.03, 14.61], [10.318, 2.179, 15.262], [3.094, 9.678, 10.681], [8.407, 6.348, 12.946], [3.301, 3.688, 18.237], [5.517, 2.462, 16.564], [1.068, 4.268, 15.824], [5.534, 8.039, 14.485], [8.993, 5.849, 17.138], [5.096, 8.443, 20.648]]}, "run_times": ["melt and quench of 2 cells with the learned potential PET-MAD, 64 runs (164 atoms): 2,762 to 4,802 s each on 4 vCPUs (AMD EPYC, Intel Xeon).", "r²SCAN relaxation in VASP, 128 runs (164 atoms): 996 to 7,577 s each on 16 vCPUs (AMD EPYC, Intel Xeon).", "HSE06 single point in VASP, 4 runs (164 atoms): 1,537 to 2,194 s each on 16 vCPUs (AMD EPYC, Intel Xeon)."]}